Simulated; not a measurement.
{"formula": "C10H6CrO5", "space_group": "P-1", "property": "band gap under pressure", "method": {"name": "r²SCAN+rVV10, from cells of slightly less and more volume with the shape and atoms relaxed, at 0 K", "program": "dft", "known_error": "In our tests of r²SCAN on nine mostly stiff crystals without moments, the gap's dE/d ln V was on average 1.0 eV from the measured one and its dE/dP 7 meV per GPa, though a soft crystal's error per GPa can be many times that."}, "notes": ["Its molecules, chains or layers are only weakly bound to one another, so the modulus, and any slope per GPa, is rough.", "The remaining notes are on the crystal's structure and ground state.", "In a crystal of molecules, the gap in r²SCAN+rVV10 was typically 35 to 45% narrower than by G₀W₀ in our tests."], "caution": "Some of these results are doubtful; see the notes after them.", "structure": {"cell": {"a": 6.769, "b": 7.047, "c": 10.947, "alpha": 88.81, "beta": 82.64, "gamma": 64.46}, "sites": [["Cr", "2i", 0.1973, 0.1296, 0.2135], ["H", "2i", 0.0814, 0.4103, 0.7881], ["H", "2i", 0.1566, 0.1274, 0.487], ["H", "2i", 0.3034, 0.4801, 0.1101], ["H", "2i", 0.3851, 0.811, 0.8068], ["H", "2i", 0.4827, 0.62, 0.4223], ["H", "2i", 0.4564, 0.989, 0.6185], ["C", "2i", 0.0135, 0.3728, 0.3593], ["C", "2i", 0.0334, 0.9896, 0.2663], ["C", "2i", 0.0549, 0.4709, 0.2518], ["C", "2i", 0.0731, 0.1845, 0.0708], ["C", "2i", 0.1926, 0.2066, 0.4076], ["C", "2i", 0.2139, 0.5735, 0.5814], ["C", "2i", 0.2738, 0.4084, 0.1943], ["C", "2i", 0.4084, 0.1433, 0.3489], ["C", "2i", 0.4124, 0.8828, 0.1404], ["C", "2i", 0.4489, 0.2439, 0.2413], ["O", "2i", 0.0069, 0.7779, 0.0194], ["O", "2i", 0.0782, 0.0915, 0.6973], ["O", "2i", 0.25, 0.6775, 0.4969], ["O", "2i", 0.3674, 0.4088, 0.625], ["O", "2i", 0.4558, 0.2762, 0.904]], "relaxed_in": "r²SCAN+rVV10", "starting_structure": "a measured one from the Crystallography Open Database"}, "values": {"gap_slope_with_pressure_meV_per_GPa": 3.5, "gap_slope_with_log_volume_eV": -0.04, "least_direct_gap_slope_with_log_volume_eV": 0.11, "hydrostatic_bulk_modulus_GPa": 12.6}, "ground_state": {"method": "r²SCAN+rVV10", "program": "dft", "energy_above_hull_meV_per_atom": 338, "band_gap_eV": 2.52, "magnetic_order": "none"}, "notes_on_the_results": {"notes": ["With 2% less and more volume (steps of 0.02 in ln V), and the shape and atoms relaxed, the pressure changes by +0.27 and −0.23 GPa, which is a bulk modulus of 12.6 GPa. Each 1% of volume changes a by 0.32%, b by 0.41% and c by 0.27%, and the angles too.", "The r²SCAN+rVV10 gap changes by +1 meV when squeezed and by 0 meV when stretched, so dE/d ln V is −0.04 eV and dE/dP is 3.5 meV per GPa.", "The least direct gap changes by −3 meV when squeezed and by +2 meV when stretched, so its dE/d ln V is 0.11 eV and its dE/dP is −8.9 meV per GPa.", "A slope of under 1 eV in the volume is within the method's error, so even its sign is unsure.", "The remaining notes are on the crystal's structure and ground state.", "Its volume ends 7% smaller than in the measured structure from which it began. The calculation leaves out thermal and zero-point expansion."]}, "run_times": {"this_property": ["r²SCAN+rVV10 relaxation in a fixed cell, 11 runs (44 atoms, 90 k-points): from 16 s (2 steps) to 3.0 min (8 steps) on 16 vCPUs, summing to 15 min.", "r²SCAN+rVV10 single point with band energies, 3 runs (44 atoms, 24 k-points): from 17 s (bands at 48 k-points) to 27 s (bands at 47 k-points) on 16 vCPUs (Intel Xeon), summing to 66 s.", "Together these used 4.3 vCPU-hours."]}}